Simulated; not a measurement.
{"material": "amorphous Lu₀.₆Ga₀.₄O₁.₀₉N₀.₂₇ on SiGe", "family": "amorphous insulators on silicon, germanium and other cubic channels", "design": {"channel": "SiGe", "host": "Lu", "guest": "Ga", "share": 0.4, "nitrogen": 0.2}, "what": "one periodic stack of amorphous Lu₀.₆Ga₀.₄O₁.₀₉N₀.₂₇ and SiGe(001), with two interfaces", "formula": "Ga22Lu33Ge44N19O70Si44", "method": "A stack is periodic, with two abrupt interfaces on SiGe(001), and has no native oxide, interlayer, hydrogen or fixed charge. The insulator has just enough extra anions to take the electrons of the faces' cut bonds. The channel is an unstrained, ordered cell of eight atoms, and not a random alloy. The insulator was melted and quenched between the faces by the learned potential PET-MAD, with every mass set to 25 u, under restraints that keep the channel whole, its back bonds free of anions, the anions apart and the film unpolarised. Then r²SCAN relaxed it for up to about eight steps at one k-point, with the channel's inner planes held, and lined up the two sides by the potentials at their atoms. The insulator's edges are medians over 6 cells of the glass alone, which PET-MAD quenched and r²SCAN relaxed. They are from PBE0 with 1/ε∞ of exact exchange, in one snapshot of PET-MAD's zero-point and 300 K vibrations. The channel's edges are HSE06's at r²SCAN's lattice, with the valence edge raised as spin–orbit coupling raises r²SCAN's. The code is our DFT code, but for the channel's lattice and spin–orbit shift and the glass's ε∞, which are VASP's.", "check_against_measurements": {"summary": "This method failed its check, against internal photoemission from one group on 12 channels and photoemission from seven groups on silicon. Between channels, a change in the insulator's conduction edge over the channel's valence edge was 0.68 eV off (root mean square), where 0.5 was allowed and predicting no change gives 0.70. A change of insulator was 0.69 eV off for electrons, against 0.64, and 0.87 for holes, against 0.92. Without silica, both were about twice as far off as predicting no change. Against internal photoemission, the conduction edges of insulators other than silica lay 0.5 eV too low on silicon, on average, and 0.5 eV too high on germanium. Barriers for holes were 0.7 eV too high on average, and Al₂O₃'s and HfO₂'s on silicon 0.9 to 2.3 eV too high. Nine of the alloy channels weren't compared, SiGe among them. The channel's gap, which the barrier for electrons subtracts, is unchecked, as are the density, the permittivity and the bonds.", "properties": {}}, "caveats": ["The potential feels no long-range field, and it sets where the ions near the interface end up, and so the interface's dipole. Melting eight pairs again in r²SCAN moved their mean barriers by up to 0.7 eV, and the standard errors leave that out.", "A stack has a gap if r²SCAN gives it over 0.3 eV at its one k-point. The others are averaged in, and the mean is unsound if they are the majority.", "By our own rule, a cell is partly crystallised if its cations' strongest Bragg peak is over half a perfect crystal's. Glassy ones have 0.15 to 0.4 of it, and some lie between.", "The hybrid's gaps of these glasses can miss those of real films by about 2 eV either way. Silica's is 9.9 eV against a measured 8.9 (Afanas'ev and Stesmans, 2000)."], "this_stack": {"electron_barrier_ev": 1.83, "hole_barrier_ev": 1.38, "r2scan_gap_at_one_k_point_ev": 0.131}, "mean_of_all_stacks": {"electron_barrier_ev": 1.302, "hole_barrier_ev": 1.909, "percent_with_a_gap": 50.0}, "partly_crystallised": false, "strongest_bragg_peak_of_the_cations": 0.23, "mean_atom_of_the_channel_faces": {"bonds_to_insulator_anions": 1.875, "bonds_to_insulator_cations": 0.125, "bonds_along_the_face": 0.0, "share_with_under_four_bonds": 0.125}, "largest_force_left_ev_angstrom": 0.086, "quench_ps": 15.0, "structure_from_learned_potential": {"lattice_angstrom": [[11.106, 0.0, 0.0], [0.0, 11.106, 0.0], [0.0, 0.0, 31.795]], "sites_fractional": [["Si", 0.0277, 0.0066, 0.4438], ["Ge", 0.2445, 0.2279, 0.4486], ["Si", 0.0251, 0.5113, 0.4388], ["Ge", 0.216, 0.7189, 0.4295], ["Si", 0.5123, 0.0322, 0.4382], ["Ge", 0.7366, 0.2402, 0.4388], ["Si", 0.5291, 0.5, 0.4314], ["Ge", 0.7208, 0.729, 0.4379], ["Si", 0.1238, 0.3604, 0.3966], ["Ge", 0.3734, 0.1343, 0.393], ["Si", 0.1106, 0.8724, 0.3911], ["Ge", 0.3781, 0.6117, 0.3918], ["Si", 0.6329, 0.3674, 0.3872], ["Ge", 0.8858, 0.1215, 0.3978], ["Si", 0.6089, 0.8756, 0.3954], ["Ge", 0.8828, 0.6257, 0.3952], ["Si", 0.0008, 0.2468, 0.3507], ["Ge", 0.247, 0.9998, 0.3507], ["Si", 0.9964, 0.7481, 0.3481], ["Ge", 0.243, 0.4901, 0.3503], ["Si", 0.5007, 0.2485, 0.3478], ["Ge", 0.7482, 0.9973, 0.3529], ["Si", 0.4975, 0.7476, 0.3499], ["Ge", 0.7546, 0.5038, 0.3489], ["Si", 0.1223, 0.125, 0.3056], ["Ge", 0.3778, 0.375, 0.3056], ["Si", 0.1223, 0.625, 0.3056], ["Ge", 0.3778, 0.875, 0.3056], ["Si", 0.6223, 0.125, 0.3056], ["Ge", 0.8778, 0.375, 0.3056], ["Si", 0.6223, 0.625, 0.3056], ["Ge", 0.8778, 0.875, 0.3056], ["Si", 0.0027, 0.0, 0.262], ["Ge", 0.2472, 0.25, 0.262], ["Si", 0.0027, 0.5, 0.262], ["Ge", 0.2472, 0.75, 0.262], ["Si", 0.5027, 0.0, 0.262], ["Ge", 0.7472, 0.25, 0.262], ["Si", 0.5027, 0.5, 0.262], ["Ge", 0.7472, 0.75, 0.262], ["Si", 0.1223, 0.375, 0.2183], ["Ge", 0.3778, 0.125, 0.2183], ["Si", 0.1223, 0.875, 0.2183], ["Ge", 0.3778, 0.625, 0.2183], ["Si", 0.6223, 0.375, 0.2183], ["Ge", 0.8778, 0.125, 0.2183], ["Si", 0.6223, 0.875, 0.2183], ["Ge", 0.8778, 0.625, 0.2183], ["Si", 0.0027, 0.25, 0.1746], ["Ge", 0.2472, 0.0, 0.1746], ["Si", 0.0027, 0.75, 0.1746], ["Ge", 0.2472, 0.5, 0.1746], ["Si", 0.5027, 0.25, 0.1746], ["Ge", 0.7472, 0.0, 0.1746], ["Si", 0.5027, 0.75, 0.1746], ["Ge", 0.7472, 0.5, 0.1746], ["Si", 0.1223, 0.125, 0.131], ["Ge", 0.3778, 0.375, 0.131], ["Si", 0.1223, 0.625, 0.131], ["Ge", 0.3778, 0.875, 0.131], ["Si", 0.6223, 0.125, 0.131], ["Ge", 0.8778, 0.375, 0.131], ["Si", 0.6223, 0.625, 0.131], ["Ge", 0.8778, 0.875, 0.131], ["Si", 0.0001, 0.9988, 0.085], ["Ge", 0.2491, 0.2517, 0.0906], ["Si", 0.9991, 0.5031, 0.0866], ["Ge", 0.2577, 0.7442, 0.0864], ["Si", 0.5064, 0.9986, 0.0852], ["Ge", 0.7512, 0.2462, 0.0843], ["Si", 0.5065, 0.4979, 0.0839], ["Ge", 0.754, 0.7465, 0.0847], ["Si", 0.1219, 0.3709, 0.0485], ["Ge", 0.3933, 0.1513, 0.0464], ["Si", 0.1318, 0.8724, 0.0452], ["Ge", 0.394, 0.6315, 0.0374], ["Si", 0.6303, 0.3728, 0.0389], ["Ge", 0.8805, 0.1242, 0.0364], ["Si", 0.6301, 0.8696, 0.0399], ["Ge", 0.8906, 0.6296, 0.0371], ["Si", 0.0311, 0.2404, 0.9995], ["Ge", 0.2423, 0.035, 0.0114], ["Si", 0.0515, 0.7324, 0.9961], ["Ge", 0.2406, 0.5016, 0.0048], ["Si", 0.5285, 0.239, 0.9918], ["Ge", 0.7274, 0.0129, 0.9909], ["Si", 0.5384, 0.7375, 0.9894], ["Ge", 0.7381, 0.5176, 0.9949], ["O", 0.1576, 0.3713, 0.8779], ["Ga", 0.7156, 0.4965, 0.821], ["Lu", 0.8339, 0.6137, 0.6058], ["O", 0.4854, 0.2952, 0.9466], ["Ga", 0.6166, 0.9169, 0.6103], ["Lu", 0.9101, 0.3502, 0.9039], ["Ga", 0.4111, 0.2569, 0.6927], ["O", 0.009, 0.757, 0.6492], ["N", 0.7592, 0.7265, 0.8945], ["N", 0.4303, 0.1744, 0.563], ["N", 0.856, 0.3978, 0.8323], ["N", 0.5018, 0.8311, 0.9455], ["Lu", 0.6649, 0.1436, 0.6961], ["O", 0.974, 0.2614, 0.6307], ["O", 0.6448, 0.9529, 0.6704], ["O", 0.4829, 0.4017, 0.4636], ["Ga", 0.2647, 0.6548, 0.509], ["O", 0.7473, 0.4778, 0.646], ["Lu", 0.9593, 0.0459, 0.758], ["O", 0.1573, 0.1591, 0.5904], ["O", 0.3423, 0.3805, 0.7305], ["Lu", 0.6005, 0.2716, 0.8848], ["Ga", 0.4528, 0.7682, 0.8057], ["Lu", 0.8288, 0.8601, 0.6699], ["N", 0.4074, 0.6054, 0.8034], ["O", 0.7823, 0.4674, 0.9423], ["Ga", 0.6056, 0.1595, 0.5672], ["Ga", 0.4051, 0.5032, 0.6929], ["Ga", 0.6487, 0.8456, 0.9115], ["Lu", 0.1183, 0.5765, 0.6665], ["O", 0.676, 0.2225, 0.6225], ["N", 0.1279, 0.6054, 0.4631], ["O", 0.1252, 0.0079, 0.8038], ["O", 0.7517, 0.3059, 0.713], ["O", 0.1016, 0.4039, 0.688], ["O", 0.238, 0.965, 0.542], ["Ga", 0.8458, 0.6951, 0.7457], ["O", 0.8276, 0.5141, 0.5513], ["O", 0.7561, 0.79, 0.4859], ["O", 0.1398, 0.6197, 0.9785], ["O", 0.6255, 0.2071, 0.8197], ["O", 0.9904, 0.3303, 0.9638], ["Ga", 0.1603, 0.8713, 0.8368], ["Lu", 0.7943, 0.2707, 0.7824], ["O", 0.0247, 0.8105, 0.954], ["O", 0.2926, 0.8374, 0.791], ["N", 0.2876, 0.7888, 0.4744], ["N", 0.6256, 0.6237, 0.9701], ["O", 0.9936, 0.5642, 0.891], ["Lu", 0.9104, 0.3715, 0.684], ["O", 0.7534, 0.9618, 0.9356], ["N", 0.7958, 0.6559, 0.8023], ["Lu", 0.0983, 0.1125, 0.655], ["Lu", 0.4657, 0.3645, 0.5277], ["Ga", 0.6154, 0.3852, 0.627], ["O", 0.4176, 0.3493, 0.8552], ["Lu", 0.8591, 0.06, 0.8755], ["Lu", 0.0667, 0.1086, 0.5344], ["O", 0.1822, 0.9327, 0.6405], ["Lu", 0.9724, 0.5469, 0.823], ["Lu", 0.835, 0.8836, 0.5354], ["Ga", 0.0817, 0.3588, 0.5965], ["O", 0.7394, 0.7923, 0.6113], ["Lu", 0.8323, 0.3471, 0.5196], ["O", 0.9771, 0.9779, 0.5764], ["Lu", 0.1187, 0.8447, 0.6994], ["N", 0.6129, 0.4921, 0.8698], ["O", 0.9442, 0.7343, 0.5582], ["N", 0.16, 0.0762, 0.4621], ["O", 0.8914, 0.178, 0.5415], ["Ga", 0.4521, 0.5267, 0.8526], ["O", 0.9065, 0.0381, 0.6635], ["O", 0.0149, 0.1583, 0.8966], ["O", 0.8786, 0.5414, 0.7217], ["O", 0.3588, 0.9062, 0.7056], ["O", 0.6461, 0.2895, 0.5333], ["O", 0.4265, 0.0658, 0.8097], ["O", 0.4984, 0.1628, 0.7327], ["Lu", 0.6697, 0.5005, 0.7137], ["O", 0.1885, 0.6661, 0.5616], ["O", 0.5533, 0.8541, 0.7687], ["O", 0.3712, 0.5413, 0.5241], ["O", 0.0919, 0.7174, 0.832], ["N", 0.5412, 0.8125, 0.8567], ["O", 0.3508, 0.6125, 0.8938], ["O", 0.7724, 0.2178, 0.9], ["Ga", 0.4743, 0.0068, 0.9501], ["O", 0.6254, 0.1194, 0.4466], ["Ga", 0.7119, 0.7677, 0.8368], ["O", 0.1261, 0.1309, 0.9825], ["O", 0.247, 0.1319, 0.8801], ["O", 0.3082, 0.0049, 0.9605], ["Lu", 0.2867, 0.0219, 0.7621], ["O", 0.7531, 0.0765, 0.7512], ["O", 0.6374, 0.4215, 0.7758], ["O", 0.9342, 0.4625, 0.4742], ["N", 0.3163, 0.1546, 0.6592], ["O", 0.0159, 0.9227, 0.8764], ["O", 0.6217, 0.6025, 0.4487], ["O", 0.0351, 0.3648, 0.5409], ["Ga", 0.3833, 0.0114, 0.5659], ["Lu", 0.1502, 0.3436, 0.7476], ["Lu", 0.1069, 0.1964, 0.8375], ["O", 0.1643, 0.6762, 0.7226], ["O", 0.2507, 0.2156, 0.785], ["Lu", 0.5388, 0.8065, 0.7065], ["O", 0.0092, 0.5187, 0.6123], ["O", 0.9195, 0.14, 0.8164], ["O", 0.9372, 0.8406, 0.7322], ["O", 0.5103, 0.6192, 0.7095], ["Lu", 0.0123, 0.5591, 0.5346], ["N", 0.5175, 0.3804, 0.6752], ["O", 0.7562, 0.9322, 0.8353], ["Ga", 0.6835, 0.5814, 0.9137], ["O", 0.262, 0.4255, 0.956], ["O", 0.965, 0.9641, 0.4875], ["N", 0.5869, 0.0994, 0.9817], ["Lu", 0.9523, 0.7526, 0.896], ["Lu", 0.2244, 0.6474, 0.7844], ["Lu", 0.1752, 0.5377, 0.9103], ["N", 0.4442, 0.9138, 0.6091], ["Lu", 0.3485, 0.5467, 0.592], ["Ga", 0.4024, 0.7742, 0.8949], ["Ga", 0.3727, 0.0246, 0.8627], ["Lu", 0.0935, 0.8271, 0.5893], ["Lu", 0.1354, 0.0132, 0.9199], ["O", 0.9774, 0.2435, 0.7409], ["O", 0.4925, 0.0833, 0.8975], ["O", 0.4355, 0.0028, 0.4803], ["Lu", 0.3129, 0.2928, 0.9088], ["O", 0.3059, 0.5872, 0.6565], ["O", 0.1204, 0.4842, 0.789], ["N", 0.28, 0.8892, 0.8808], ["Lu", 0.4489, 0.2754, 0.7901], ["N", 0.2508, 0.3874, 0.5974], ["O", 0.1249, 0.0311, 0.7191], ["O", 0.7252, 0.7285, 0.7064], ["Ga", 0.3099, 0.2327, 0.6039], ["Lu", 0.8476, 0.1205, 0.6026], ["Ga", 0.2742, 0.9518, 0.4843], ["O", 0.5203, 0.4535, 0.5858], ["Lu", 0.6209, 0.018, 0.7984], ["Ga", 0.3465, 0.9802, 0.6539], ["N", 0.6949, 0.0137, 0.5698]]}, "structure_after_r2scan": {"lattice_angstrom": [[11.106, 0.0, 0.0], [0.0, 11.106, 0.0], [0.0, 0.0, 31.795]], "sites_fractional": [["Si", 0.0265, 0.008, 0.4473], ["Ge", 0.2405, 0.2296, 0.4523], ["Si", 0.0268, 0.5124, 0.4425], ["Ge", 0.2153, 0.7221, 0.4336], ["Si", 0.5094, 0.034, 0.4403], ["Ge", 0.7332, 0.2411, 0.4419], ["Si", 0.5272, 0.5029, 0.4331], ["Ge", 0.7182, 0.7314, 0.4418], ["Si", 0.1238, 0.3642, 0.3959], ["Ge", 0.3653, 0.141, 0.3929], ["Si", 0.1103, 0.8734, 0.3925], ["Ge", 0.377, 0.6156, 0.3929], ["Si", 0.6348, 0.364, 0.3882], ["Ge", 0.8887, 0.119, 0.3983], ["Si", 0.6089, 0.8779, 0.396], ["Ge", 0.8801, 0.6264, 0.3963], ["Si", 0.0008, 0.2471, 0.3511], ["Ge", 0.2464, 0.9989, 0.3514], ["Si", 0.9963, 0.7484, 0.3492], ["Ge", 0.2438, 0.493, 0.3505], ["Si", 0.5001, 0.2494, 0.3487], ["Ge", 0.7473, 0.9983, 0.3533], ["Si", 0.4981, 0.7484, 0.3506], ["Ge", 0.7532, 0.5035, 0.3499], ["Si", 0.1223, 0.125, 0.3056], ["Ge", 0.3778, 0.375, 0.3056], ["Si", 0.1223, 0.625, 0.3056], ["Ge", 0.3778, 0.875, 0.3056], ["Si", 0.6223, 0.125, 0.3056], ["Ge", 0.8778, 0.375, 0.3056], ["Si", 0.6223, 0.625, 0.3056], ["Ge", 0.8778, 0.875, 0.3056], ["Si", 0.0027, 0.0, 0.262], ["Ge", 0.2472, 0.25, 0.262], ["Si", 0.0027, 0.5, 0.262], ["Ge", 0.2472, 0.75, 0.262], ["Si", 0.5027, 0.0, 0.262], ["Ge", 0.7472, 0.25, 0.262], ["Si", 0.5027, 0.5, 0.262], ["Ge", 0.7472, 0.75, 0.262], ["Si", 0.1223, 0.375, 0.2183], ["Ge", 0.3778, 0.125, 0.2183], ["Si", 0.1223, 0.875, 0.2183], ["Ge", 0.3778, 0.625, 0.2183], ["Si", 0.6223, 0.375, 0.2183], ["Ge", 0.8778, 0.125, 0.2183], ["Si", 0.6223, 0.875, 0.2183], ["Ge", 0.8778, 0.625, 0.2183], ["Si", 0.0027, 0.25, 0.1746], ["Ge", 0.2472, 0.0, 0.1746], ["Si", 0.0027, 0.75, 0.1746], ["Ge", 0.2472, 0.5, 0.1746], ["Si", 0.5027, 0.25, 0.1746], ["Ge", 0.7472, 0.0, 0.1746], ["Si", 0.5027, 0.75, 0.1746], ["Ge", 0.7472, 0.5, 0.1746], ["Si", 0.1223, 0.125, 0.131], ["Ge", 0.3778, 0.375, 0.131], ["Si", 0.1223, 0.625, 0.131], ["Ge", 0.3778, 0.875, 0.131], ["Si", 0.6223, 0.125, 0.131], ["Ge", 0.8778, 0.375, 0.131], ["Si", 0.6223, 0.625, 0.131], ["Ge", 0.8778, 0.875, 0.131], ["Si", 0.9962, 0.0002, 0.0856], ["Ge", 0.2458, 0.2544, 0.0918], ["Si", 0.9964, 0.5046, 0.0877], ["Ge", 0.2541, 0.7466, 0.0871], ["Si", 0.5034, 0.0012, 0.0861], ["Ge", 0.7489, 0.2475, 0.0855], ["Si", 0.5027, 0.5006, 0.0848], ["Ge", 0.7518, 0.7482, 0.0857], ["Si", 0.1182, 0.3723, 0.0503], ["Ge", 0.3874, 0.1522, 0.0478], ["Si", 0.1263, 0.8737, 0.0459], ["Ge", 0.3874, 0.6328, 0.0381], ["Si", 0.6261, 0.3738, 0.0412], ["Ge", 0.8747, 0.1254, 0.0377], ["Si", 0.6255, 0.8716, 0.0422], ["Ge", 0.8859, 0.6297, 0.0386], ["Si", 0.0244, 0.2438, 0.0022], ["Ge", 0.2358, 0.0371, 0.0133], ["Si", 0.0433, 0.733, 0.9979], ["Ge", 0.2337, 0.5025, 0.0065], ["Si", 0.522, 0.2406, 0.9952], ["Ge", 0.7192, 0.0143, 0.9936], ["Si", 0.5321, 0.7409, 0.9926], ["Ge", 0.7318, 0.519, 0.9977], ["O", 0.1474, 0.3693, 0.8817], ["Ga", 0.7006, 0.5017, 0.8253], ["Lu", 0.8274, 0.6166, 0.6087], ["O", 0.4778, 0.2987, 0.9511], ["Ga", 0.6097, 0.9212, 0.6138], ["Lu", 0.9029, 0.3537, 0.9063], ["Ga", 0.4054, 0.2643, 0.6963], ["O", 0.0018, 0.7587, 0.6515], ["N", 0.7469, 0.7318, 0.8981], ["N", 0.4247, 0.1845, 0.5674], ["N", 0.8407, 0.402, 0.8368], ["N", 0.4918, 0.8342, 0.9495], ["Lu", 0.6565, 0.1473, 0.6995], ["O", 0.9667, 0.2663, 0.636], ["O", 0.6399, 0.9559, 0.6739], ["O", 0.4818, 0.4025, 0.4645], ["Ga", 0.2624, 0.6553, 0.5131], ["O", 0.7448, 0.4825, 0.6513], ["Lu", 0.9511, 0.0513, 0.7605], ["O", 0.1525, 0.1685, 0.5941], ["O", 0.3354, 0.3882, 0.7336], ["Lu", 0.5935, 0.2767, 0.8879], ["Ga", 0.4399, 0.7722, 0.809], ["Lu", 0.8219, 0.8621, 0.6727], ["N", 0.3913, 0.6105, 0.8096], ["O", 0.7757, 0.4715, 0.9456], ["Ga", 0.6014, 0.1633, 0.5708], ["Ga", 0.4012, 0.5113, 0.6964], ["Ga", 0.6366, 0.8519, 0.9135], ["Lu", 0.1268, 0.5794, 0.664], ["O", 0.6696, 0.2264, 0.6263], ["N", 0.1301, 0.606, 0.4652], ["O", 0.1162, 0.0133, 0.8074], ["O", 0.7423, 0.3094, 0.718], ["O", 0.0894, 0.4212, 0.6929], ["O", 0.2331, 0.9708, 0.5458], ["Ga", 0.8316, 0.7003, 0.7504], ["O", 0.823, 0.5153, 0.5544], ["O", 0.749, 0.7914, 0.4899], ["O", 0.1328, 0.6209, 0.982], ["O", 0.6177, 0.209, 0.8241], ["O", 0.9822, 0.3355, 0.9675], ["Ga", 0.1506, 0.8745, 0.8389], ["Lu", 0.7836, 0.2738, 0.7866], ["O", 0.0118, 0.8069, 0.9558], ["O", 0.2809, 0.8411, 0.7937], ["N", 0.2843, 0.7908, 0.4789], ["N", 0.6211, 0.6275, 0.9749], ["O", 0.9818, 0.5649, 0.8924], ["Lu", 0.902, 0.3791, 0.6897], ["O", 0.7436, 0.9662, 0.9391], ["N", 0.7788, 0.6615, 0.8067], ["Lu", 0.0927, 0.1156, 0.6594], ["Lu", 0.4704, 0.3662, 0.5299], ["Ga", 0.6128, 0.389, 0.6315], ["O", 0.4081, 0.3521, 0.8592], ["Lu", 0.8487, 0.065, 0.8785], ["Lu", 0.0636, 0.1121, 0.5389], ["O", 0.1765, 0.9364, 0.6443], ["Lu", 0.9555, 0.5492, 0.8229], ["Lu", 0.8288, 0.8881, 0.5402], ["Ga", 0.0737, 0.3604, 0.601], ["O", 0.7333, 0.7955, 0.6138], ["Lu", 0.8333, 0.3491, 0.5229], ["O", 0.9732, 0.9814, 0.5794], ["Lu", 0.1064, 0.8446, 0.7023], ["N", 0.6008, 0.4948, 0.875], ["O", 0.9394, 0.738, 0.5613], ["N", 0.1578, 0.0773, 0.4654], ["O", 0.8886, 0.1818, 0.5463], ["Ga", 0.4408, 0.5299, 0.8574], ["O", 0.9027, 0.0391, 0.6673], ["O", 0.0055, 0.1628, 0.9002], ["O", 0.8624, 0.5388, 0.7335], ["O", 0.3567, 0.9149, 0.71], ["O", 0.6472, 0.2891, 0.5348], ["O", 0.4174, 0.0685, 0.8133], ["O", 0.4927, 0.1693, 0.7368], ["Lu", 0.6602, 0.5032, 0.7197], ["O", 0.186, 0.6677, 0.5656], ["O", 0.5458, 0.8542, 0.773], ["O", 0.3662, 0.5379, 0.527], ["O", 0.0793, 0.7209, 0.8346], ["N", 0.5262, 0.8157, 0.8612], ["O", 0.3413, 0.6148, 0.8998], ["O", 0.763, 0.2222, 0.9054], ["Ga", 0.4658, 0.0097, 0.9529], ["O", 0.6192, 0.1243, 0.449], ["Ga", 0.6957, 0.773, 0.8402], ["O", 0.1181, 0.1332, 0.9862], ["O", 0.2368, 0.1329, 0.8824], ["O", 0.2994, 0.011, 0.9626], ["Lu", 0.279, 0.0262, 0.7647], ["O", 0.7456, 0.0797, 0.7545], ["O", 0.6195, 0.4224, 0.7812], ["O", 0.9351, 0.4641, 0.4771], ["N", 0.309, 0.1608, 0.6638], ["O", 0.0032, 0.9268, 0.8797], ["O", 0.6194, 0.6042, 0.4508], ["O", 0.0341, 0.3681, 0.5447], ["Ga", 0.3761, 0.0215, 0.5708], ["Lu", 0.1442, 0.35, 0.7503], ["Lu", 0.0989, 0.2011, 0.8397], ["O", 0.1598, 0.6764, 0.7231], ["O", 0.2429, 0.2209, 0.7881], ["Lu", 0.5308, 0.8093, 0.7101], ["O", 0.0028, 0.5241, 0.6136], ["O", 0.9096, 0.1447, 0.8198], ["O", 0.9273, 0.8432, 0.7363], ["O", 0.5027, 0.623, 0.7182], ["Lu", 0.0102, 0.5626, 0.5395], ["N", 0.5127, 0.3878, 0.6791], ["O", 0.7386, 0.9383, 0.8408], ["Ga", 0.6745, 0.5865, 0.9172], ["O", 0.2513, 0.4264, 0.9581], ["O", 0.9595, 0.9661, 0.4897], ["N", 0.5777, 0.0996, 0.9866], ["Lu", 0.9409, 0.7536, 0.8963], ["Lu", 0.2121, 0.6486, 0.7862], ["Lu", 0.1636, 0.5378, 0.9109], ["N", 0.4373, 0.9226, 0.6131], ["Lu", 0.3496, 0.5472, 0.5954], ["Ga", 0.3893, 0.7767, 0.8984], ["Ga", 0.3636, 0.0257, 0.8657], ["Lu", 0.0895, 0.8314, 0.5927], ["Lu", 0.1246, 0.0172, 0.922], ["O", 0.9725, 0.248, 0.744], ["O", 0.4793, 0.0907, 0.9017], ["O", 0.4307, 0.0076, 0.4816], ["Lu", 0.3051, 0.2913, 0.9117], ["O", 0.3167, 0.6057, 0.6584], ["O", 0.112, 0.4847, 0.7936], ["N", 0.2673, 0.8919, 0.8842], ["Lu", 0.4421, 0.2827, 0.7934], ["N", 0.2389, 0.3993, 0.6094], ["O", 0.1171, 0.0327, 0.7226], ["O", 0.7176, 0.7304, 0.709], ["Ga", 0.3034, 0.2436, 0.6091], ["Lu", 0.8424, 0.1252, 0.6073], ["Ga", 0.2719, 0.9539, 0.4887], ["O", 0.5193, 0.4533, 0.5888], ["Lu", 0.6108, 0.0232, 0.8004], ["Ga", 0.3406, 0.9868, 0.6582], ["N", 0.69, 0.0182, 0.574]]}, "definitions": "The barrier for holes is the channel's valence edge less the insulator's, and that for electrons is the insulator's conduction edge less the channel's. By our own rule, the glass's valence edge passes over one filled level for every 20 anions, which in oxides usually puts it 0.2 to 0.7 eV under the highest, and with nitrogen can put it further. Its conduction edge passes over up to as many empty levels that are spread over fewer than ten atoms.", "run_times": ["r²SCAN and HSE06 on the channel's crystal in our DFT code (8 atoms): 40 s on 16 vCPUs (AMD EPYC).", "melt, quench and vibrations of the glass with PET-MAD, 6 runs (111 atoms): 1,214 to 3,063 s each on 4 vCPUs (AMD EPYC, Intel Xeon).", "r²SCAN relaxation of the glass in our DFT code, 6 runs (111 atoms): 275 to 1,348 s each on 16 vCPUs (AMD EPYC, Intel Xeon).", "levels of the glass in our DFT code, once with HSE06 and twice with dielectric-dependent PBE0, 6 runs (111 atoms): 547 to 799 s each on 16 vCPUs (AMD EPYC).", "melt and quench of the insulator on the channel with PET-MAD, 10 runs (232 atoms): 515 to 1,871 s each on 16 vCPUs (AMD EPYC, Intel Xeon).", "r²SCAN relaxation of the stack in our DFT code, 10 runs (232 atoms): 303 to 529 s each on 16 vCPUs (AMD EPYC)."]}